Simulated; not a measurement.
{"formula": "Ca2Nb2O7", "space_group": "Cmc2_1", "property": "surface energy and band edges", "of": {"face": "(0 1 0)", "termination": "O, with Ca at 0.12 Å and O at 0.47 Å beneath it as cut"}, "method": {"name": "r²SCAN on a slab, with HSE06 for the band edges that are marked so", "program": "dft", "known_error": "In our tests on ten faces, ionisation energies were on average 0.4 eV off in HSE06 and 0.8 in r²SCAN, and up to 1.1 and 1.7 too low (MgO), and seven faces' affinities 0.3 and 0.4 eV off on average, and up to 0.9 and 1.2; the surface energy is untested."}, "notes": ["The cut breaks 18.4 Ca–O (2.33 to 2.66 Å) bonds per nm², for the two new faces together.", "The slab is bare and stoichiometric. A learned potential (PET-OMat) chose its cut and starting positions, from which r²SCAN relaxed it, with its middle held. A reconstruction may have been missed.", "The remaining notes are on the crystal's structure and ground state.", "In a wide-gap oxide of Ti, V, Nb, Ta, Mo or W, the gap in r²SCAN is typically 0 to 15% below the measured edge of absorption, by our tests."], "values": {"surface_energy_J_per_m2": 0.55, "ionisation_energy_eV": 6.97, "electron_affinity_eV": 3.52, "ionisation_energy_hse06_eV": 7.74, "electron_affinity_hse06_eV": 3.27, "gap_at_face_eV": 3.45, "tensile_surface_stress_averaged_over_directions_N_per_m": 0.1, "outer_atoms_move_out_from_slab_middle_A": {"O": -0.06}}, "structure": {"cell": {"a": 3.879, "b": 26.363, "c": 5.594}, "sites": [["Ca", "4a", 0, 0.0505, 0], ["Ca", "4a", 0, 0.2127, 0.4448], ["Nb", "4a", 0, 0.3388, 0.4875], ["Nb", "4a", 0, 0.4415, 0.0109], ["O", "4a", 0, 0.0452, 0.5534], ["O", "4a", 0, 0.1485, 0.0271], ["O", "4a", 0, 0.2829, 0.6988], ["O", "4a", 0, 0.3007, 0.2139], ["O", "4a", 0, 0.3839, 0.8358], ["O", "4a", 0, 0.4111, 0.339], ["O", "4a", 0, 0.4858, 0.735]], "relaxed_in": "r²SCAN", "starting_structure": "a guess, made by putting other elements into another crystal's structure, and relaxing or resizing it with learned potentials", "slab": {"atoms": 44, "thickness_A": 26.4, "surface_cell": {"a": 3.88, "b": 5.59, "gamma": 90.0}}}, "ground_state": {"method": "r²SCAN", "program": "dft", "energy_above_hull_meV_per_atom": 22, "magnetic_order": "none"}, "notes_on_the_results": {"notes": ["The remaining notes are on the crystal's structure and ground state.", "The crystal lies 22 meV per atom above another structure of this formula, in space group Pna2_1."]}, "run_times": {"this_property": ["The learned potential PET-OMat, first guess at the structure, which DFT may not use (22 atoms): 11 s on 4 vCPUs (AMD EPYC).", "The learned potential PET-OMat, screening and relaxations of candidate slabs, 4 runs: from 10 s (at most 128 atoms) to 11 min (at most 128 atoms, 13 faces) on 16 vCPUs (AMD EPYC), summing to 17 min.", "r²SCAN relaxation in a fixed cell, 8 runs (cell with vacuum): from 12 s (44 atoms, 15 k-points, 6 steps) to 4.5 min (198 atoms, 3 k-points, 9 steps) on 16 vCPUs, summing to 9.9 min.", "r²SCAN single point, 5 runs (22 atoms): from 24 s (12 k-points, cell with vacuum) to 61 s (24 k-points, cell with vacuum) on 4 vCPUs (Intel Xeon), summing to 3.0 min.", "r²SCAN single point, 9 runs (cell with vacuum): from 8 s (66 atoms, 3 k-points) to 3.1 min (198 atoms, 4 k-points) on 16 vCPUs, summing to 8.9 min.", "r²SCAN single point with band energies, 4 runs (cell with vacuum): from 59 s (44 atoms, 24 k-points, bands at 33 k-points) to 3.7 min (198 atoms, 4 k-points, bands at 13 k-points) on 16 vCPUs, summing to 7.9 min.", "r²SCAN single point with band energies (22 atoms, 36 k-points, bands at 1 k-point): 24 s on 4 vCPUs (Intel Xeon).", "HSE06 single point with band energies (22 atoms, 36 k-points, bands at 3 k-points): 63 s on 16 vCPUs (Intel Xeon).", "HSE06 single point, 3 runs (cell with vacuum): from 22 s (22 atoms, 12 k-points) to 3.1 min (66 atoms, 3 k-points) on 16 vCPUs (Intel Xeon), summing to 6.0 min.", "Together these used 14 vCPU-hours.", "These runs were for 4 cuts of its faces together."]}}